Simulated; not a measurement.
{"formula": "NaCuNpSe3", "space_group": "Cmcm", "property": "effective masses", "method": {"name": "r²SCAN without spin–orbit coupling or phonons, as the bare bands' conductivity masses, averaged over each edge's carriers at 300 K", "program": "The DFT code and BoltzTraP2 26.3.1", "known_error": "We have no test on magnets or on bands as narrow as its electrons', whose masses depend strongly on the functional, and whose real carriers often hop as small polarons."}, "notes": ["A carrier's mass is the harmonic mean over directions.", "The distance to the next band is the least at one k-point, among the states within 0.1 eV of the edge.", "Spin–orbit coupling splits a degenerate valence top, and can make the holes' density-of-states mass lighter.", "The moments are held in their order, which a real crystal may have lost at 300 K. Another order, even of nearly the same energy, can halve or double a heavy mass.", "Values are capped at 50 mₑ. A heavier mass is only rough, and the interpolation's noise can make it far too light.", "In reality an actinide's 5f bands are much changed by spin–orbit coupling and by correlation, which are left out, so the figures for any edge that is made of them are only a rough guide.", "The remaining notes are on the crystal's structure and ground state.", "A partly filled 5f shell has several states in r²SCAN, and a calculation can end in one that is up to 0.1 eV per atom above the lowest, with another gap and another ranking of the magnetic orders.", "The ground state's moments on neptunium are the spins alone, without the orbital moments that spin–orbit coupling brings. The real moments on neptunium, and their order, may be quite different, or they may vanish.", "r²SCAN puts the filled 5f levels of neptunium too high and the empty ones too low, so the real gap may be much wider than r²SCAN's.", "With spin–orbit coupling a gap in r²SCAN is usually too narrow, so it needn't be nearer the real one than the gap without.", "r²SCAN can choose the wrong magnetic order, or give one to a crystal that really has none."], "caution": "Some of these results are doubtful; see the notes after them.", "values": {"electron_mass_mₑ": 5.1, "electron_masses_by_direction_mₑ": {"along a": 2.4, "along c": 6.5, "along b": 46}, "electron_density_of_states_mass_mₑ": 9.9, "effective_density_of_conduction_states_at_300_K_per_cm3": 7.8e+20, "distance_to_the_next_conduction_band_of_its_spin_eV": 0.0, "hole_mass_mₑ": 1.6, "hole_masses_by_direction_mₑ": {"along a": 0.98, "along c": 1.1, "along b": "over 50"}, "hole_density_of_states_mass_mₑ": 4.5, "effective_density_of_valence_states_at_300_K_per_cm3": 2.4e+20, "distance_to_the_next_valence_band_of_its_spin_eV": 0.0}, "structure": {"cell": {"a": 4.065, "b": 13.426, "c": 10.684}, "sites": [["Na", "4c", 0, 0.2467, 0.25], ["Cu", "4c", 0, 0.5266, 0.25], ["Np", "4a", 0, 0, 0], ["Se", "4c", 0, 0.9211, 0.25], ["Se", "8f", 0, 0.3646, 0.5709]], "relaxed_in": "r²SCAN", "starting_structure": "a calculated one from the Alexandria database"}, "ground_state": {"method": "r²SCAN", "program": "dft", "energy_above_hull_meV_per_atom": 0, "magnetic_order": "antiferromagnetic"}, "notes_on_the_results": {"notes": ["Two bands of one spin meet at the conduction bottom, to within 5 meV.", "Holes: 0.98 mₑ along a, 1.14 along c and 66 along b, with a harmonic mean of 1.57. Their density-of-states mass, with all bands and valleys, is 4.51 mₑ. Two bands of one spin meet at the edge, to within 5 meV.", "The gap of these bands, 0.89 eV, is well under HSE06's, 1.76, so their edges may be other states than the real ones, or have other shapes.", "The magnetic cell is twice as large as the crystal's primitive cell. That folds the bands, so the next band can be the same one, brought from another wavevector.", "The remaining notes are on the crystal's structure and ground state.", "The ground state's band edges weren't searched for again with spin–orbit coupling, so its gap with that may be too wide."]}, "run_times": {"this_property": ["r²SCAN single point with band energies, 7 runs (24 atoms, 72 k-points, spin-polarised): from 2.2 min (bands at 28 k-points) to 11 min (bands at 196 k-points) on 16 vCPUs (Intel Xeon), summing to 49 min.", "BoltzTraP2, band interpolation and Boltzmann transport (24 atoms, 34 bands, 430 irreducible k-points): 9 s on 4 vCPUs (AMD EPYC).", "Together these used 13 vCPU-hours."]}}